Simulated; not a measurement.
{"fragment": "NH2NH", "formula": "H3N2", "covered_by": "N(CH3)2*, 5 in the cell, or 4.5 a nm²", "face": "Mo(110)", "about": "Part of a network of reactions for the thermal atomic layer deposition of Mo on itself. The slab was cut from the crystal at rev-vdW-DF2's lattice (a = 3.149 Å), and is 6.7 Å thick, with its lowest 50% of atoms held. In rev-vdW-DF2's tests of this slab with Cl, CO and an adatom, a finer k-mesh than the energies' moved an energy of adsorption by up to 0.03 eV (1.5%), a wider cell (where the site was the same) by 0.02 eV (0.8%), and more held layers by 0.02 eV (0.9%), where the percentages are of those energies' mean size. ", "method": "Plane-wave PAW DFT in our DFT code. rev-vdW-DF2 made the structures and vibrations, from starts that learned potentials proposed, and r²SCAN+rVV10, optB88-vdW and RPBE are single points on those structures. optB88-vdW is close kin to rev-vdW-DF2, so their agreement shows little. RPBE has no dispersion, so it binds large fragments too weakly, to the slab and to each other. A star marks what is adsorbed. Energies are electronic, with no zero-point energy unless they say so. PET-MAD ran with D3 dispersion. The slab is Mo64, with its lowest 32 atoms held, in a cell of 1.12 nm² by 25 Å, with a dipole correction. Its k-mesh is 2×2 shifted for structures and 3×3 for energies, which are extrapolated from a Gaussian smearing of 0.2 eV. Each energy had a search for lower electronic states. rev-vdW-DF2's also tested for a magnet, and the other methods have spin only where it found one. In a bond or a structure the slab's atoms are marked (s) and the layer's (l), and z is from the slab's highest atom under the layer alone. Atoms count as bonded within 1.22 times the sum of their covalent radii plus 0.1 Å, and hollows of different stacking aren't told apart. Wavenumbers are with the slab held still, so by the reduced mass the stretch of a bond to one of its atoms is too low, by up to about half where that atom is much the lighter. The layer is held still too, so the stretch of a heavy atom's bond to one of its light atoms can be several times too low. The layer's copies are spectators, and whatever the equation names is added to them. Every structure has that same count, which stay whole on the slab but are arranged anew, and its energy is taken against the layer alone, as its own search arranged it, which needn't be the lowest way. What is added can squeeze the spectators into the rest of a small cell, which can cost more than on a wide face at this coverage. Only a metal atom that is added, bare or in a complex, may bond to spectators, and not if one of its ligands is their like. Any other bond to one counts as another species, and so as another step. Whether such a layer would form, or last at a process's temperature, isn't tested here.", "the_layer_alone_in_rev-vdW-DF2": {"copies_by_their_bonds": {"N to 2 Mo": 3, "H to 1 Mo; N to 2 Mo": 2}}, "known_errors": ["Against 9 binding energies of H, O and small molecules on Ru, Rh and Ir, derived from measurements, the mean absolute error was 0.33 eV (29% of the mean size) in rev-vdW-DF2, 0.49 (43%) in r²SCAN+rVV10, 0.33 (29%) in optB88-vdW and 0.29 (25%) in RPBE. In rev-vdW-DF2, all of them were too strong. RPBE's error is mostly that of NH₃ and two alkanes, which it binds too weakly or not at all. In rev-vdW-DF2, 7 differences between them of over 0.2 eV (0.61 on average) were 25% off, and 100% had the right sign. So rev-vdW-DF2 missed our pass mark (0.2 eV and 25%, with differences under 50% off and 85% right in sign). Trends between faces are barely tested. No measured case had a halogen, a precursor or a large ligand, or was on Mo or a compound.", "That check is of clean faces. Among spectators only two values were checked, water's binding among O on Ru and CO's barrier to burning among O on Rh (with 0.44 of a layer, against the measured 0.5), and the mean absolute error was 0.18 eV (20% of the mean size) in rev-vdW-DF2, 0.33 (37%) in r²SCAN+rVV10, 0.18 (21%) in optB88-vdW and 0.27 (30%) in RPBE. These are too few for a pass.", "A lower arrangement may exist. A fragment that is no step's reactant has seldom had such a start.", "Of 161 random states and tops on covered faces, a search twice as long from another seed found one lower by over 0.1 eV for 29 (18%), by 1.12 eV at most, and only a higher one for 25. It found one for 1 of the 2 that had none.", "In 14 random cases with no spin in the narrower cells, VASP's r²SCAN+rVV10 gave the saddles' heights over their two ends within 0.008 eV of this program's on average (1.0% of their mean size), and 0.04 eV at worst."], "search": "The learned potential PET-MAD relaxed 72 starts, and then 32 changes to the lowest. Another learned potential relaxed the lowest again. DFT relaxed 3 of the proposed structures.", "reaction": "2 NH3(g) → NH2NH* + 1.5 H2(g)", "its_energy_eV": {"covered": {"rev-vdW-DF2": 0.6, "r²SCAN+rVV10": 0.73, "optB88-vdW": 0.47, "RPBE": 1.53, "range": "1.06 eV, 127% of their mean size (0.26 eV without RPBE)", "signs": "agree"}, "clean": {"rev-vdW-DF2": -0.38, "r²SCAN+rVV10": -0.35, "optB88-vdW": -0.4, "RPBE": 0.56}}, "rise_from_the_clean_face_eV": {"rev-vdW-DF2": 0.99, "r²SCAN+rVV10": 1.08, "optB88-vdW": 0.87, "RPBE": 0.97, "range": "0.21 eV, 21% of their mean size (0.21 eV without RPBE)", "signs": "agree"}, "in_rev-vdW-DF2": {"bonded": "N to 2 Mo; N to 1 Mo", "bonded_on_the_clean_face": "N to 2 Mo; N to 1 Mo", "bonds_to_the_slab_Å": {"N1–Mo(s)": [2.14, 2.2], "N3–Mo(s)": [2.28]}, "own_bonds_Å": {"N1–H2": 1.03, "N1–N3": 1.45, "N3–H4": 1.03, "N3–H5": 1.03}, "bader_charge_e": -0.52, "bader_charges_e": {"N1": -0.82, "H2": 0.32, "N3": -0.73, "H4": 0.36, "H5": 0.35}, "work_function_eV": {"the_layer_alone": 3.07, "with_it": 2.92}, "wavenumbers_cm-1": "219 225 363 402 473 568 723 875 1058 1196 1299 1545 3257 3265 3343", "to_the_nearest_spectators_Å": ["H5–H(l) 1.90", "H5–H(l) 1.97", "H4–H(l) 2.07"], "structure_Å": "N1 0.00 0.00 1.38; H2 -0.02 0.61 2.21; N3 -0.27 -1.37 1.79; H4 -1.19 -1.41 2.25; H5 0.44 -1.72 2.44; Mo(s) -1.20 0.41 -0.33; Mo(s) 1.57 0.31 -0.13; Mo(s) -0.21 -2.27 -0.31; H(l) 1.72 -3.11 2.23; H(l) 1.91 -0.59 3.12; H(l) -2.70 -2.83 2.22"}, "run_times": ["a search for a fragment's layers with the learned potential PET-MAD (136 atoms): 2,316 s on 16 vCPUs (AMD EPYC).", "anneals by molecular dynamics, and relaxations with a learned potential, and not DFT (109 atoms): 113 s on one shared H100.", "relaxations with a learned potential, and not DFT, 2 runs (109 to 114 atoms): 1 to 2 s each on one shared H100.", "rev-vdW-DF2 relaxation of a slab in our DFT code, 8 runs (109 to 114 atoms): 74 to 450 s each on 16 vCPUs (AMD EPYC, Intel Xeon).", "rev-vdW-DF2 single point on a slab in our DFT code, with a search for lower electronic states, 3 runs (109 to 114 atoms): 50 to 383 s each on 16 vCPUs (AMD EPYC).", "a search for a fragment's poses with the learned potential PET-MAD (69 atoms): 88 s on 16 vCPUs (AMD EPYC).", "a search for a fragment's poses among spectators with the learned potential PET-MAD (114 atoms): 503 s on 16 vCPUs (AMD EPYC).", "r²SCAN+rVV10 single point on a slab in our DFT code, with a search for lower electronic states, 2 runs (109 to 114 atoms): 133 to 311 s each on 16 vCPUs (AMD EPYC).", "optB88-vdW single point on a slab in our DFT code, with a search for lower electronic states, 2 runs (109 to 114 atoms): 53 to 199 s each on 16 vCPUs (AMD EPYC, Intel Xeon).", "RPBE single point on a slab in our DFT code, with a search for lower electronic states, 2 runs (109 to 114 atoms): 45 to 74 s each on 16 vCPUs (AMD EPYC, Intel Xeon).", "rev-vdW-DF2 force constants of an adsorbate by finite differences in our DFT code (114 atoms): 677 s on 16 vCPUs (Intel Xeon)."]}